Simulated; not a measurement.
{"formula": "K2AgYBr6", "space_group": "P2_1/c", "property": "electric field gradients and quadrupole couplings", "method": {"name": "r²SCAN+rVV10", "program": "dft", "known_error": "In our tests on 74 crystals, 83 quadrupole couplings of various elements lay typically 10% from the measured ones, and within 25% four times in five, though small ones can be far off."}, "notes": ["The gradients are for atoms at rest. Vzz is the tensor's principal value of largest size. A coupling is the size of eQVzz/h, for the isotope's tabulated quadrupole moment Q (Stone, IAEA, INDC(NDS)-0833, 2021). A site's number counts its element's sites in the structure's order.", "The remaining notes are on the crystal's structure and ground state.", "r²SCAN+rVV10 puts Cu's and Ag's filled d levels too high, so such a compound's gap is typically 1 to 2 eV too narrow, and can close."], "caution": "Some of these results are doubtful; see the notes after them.", "structure": {"cell": {"a": 7.346, "b": 7.932, "c": 12.826, "beta": 123.54}, "sites": [["K", "4e", 0.2121, 0.09, 0.7477], ["Ag", "2a", 0, 0, 0], ["Y", "2d", 0.5, 0, 0.5], ["Br", "4e", 0.1358, 0.1861, 0.4481], ["Br", "4e", 0.2701, 0.6975, 0.4488], ["Br", "4e", 0.3602, 0.0232, 0.2498]], "relaxed_in": "r²SCAN+rVV10", "starting_structure": "a calculated one from the Alexandria database"}, "values": {"sites": {"K": {"Vzz_1e21_V_per_m2": -0.66, "asymmetry": 0.26, "isotope": "39K", "quadrupole_coupling_size_MHz": 0.963, "highest_NQR_line_MHz": 0.487}, "Ag": {"Vzz_1e21_V_per_m2": 1.55, "asymmetry": 0.98}, "Y": {"Vzz_1e21_V_per_m2": 0.82, "asymmetry": 0.1}, "Br1": {"Vzz_1e21_V_per_m2": 11.9, "asymmetry": 0.04, "Vzz_axis": "at 19° to its shortest bond (to Y)", "isotope": "79Br", "quadrupole_coupling_size_MHz": 88.6, "highest_NQR_line_MHz": 44.3}, "Br2": {"Vzz_1e21_V_per_m2": 12.7, "asymmetry": 0.08, "Vzz_axis": "towards a neighbouring Y", "isotope": "79Br", "quadrupole_coupling_size_MHz": 94.9, "highest_NQR_line_MHz": 47.5}, "Br3": {"Vzz_1e21_V_per_m2": 12.9, "asymmetry": 0.39, "Vzz_axis": "at 19° to its shortest bond (to Y)", "isotope": "79Br", "quadrupole_coupling_size_MHz": 96.6, "highest_NQR_line_MHz": 49.5}}}, "ground_state": {"method": "r²SCAN+rVV10", "program": "dft", "energy_above_hull_meV_per_atom": 17, "magnetic_order": "none"}, "notes_on_the_results": {"notes": ["By Löwdin's projections, Br1's p orbital along the axis of Vzz holds 1.78 electrons, and the two across it 1.89 each on average; Br2's p orbital along the axis of Vzz holds 1.78 electrons, and the two across it 1.89 each on average; Br3's p orbital along the axis of Vzz holds 1.77 electrons, and the two across it 1.89 each on average. These counts move charge from anions to cations, so they compare only between sites with like neighbours, and to about 0.03 electron. In our tests an imbalance of under 0.2 electron followed the gradient poorly.", "Where the asymmetry is near 1, Vzz's sign and axis say little."]}, "run_times": {"this_property": ["r²SCAN+rVV10 single point with electric field gradients (20 atoms, 72 k-points): 7 s on 16 vCPUs (AMD EPYC).", "r²SCAN+rVV10 single point (20 atoms, 72 k-points): 33 s on 16 vCPUs (Intel Xeon).", "Together these used 11 vCPU-minutes."]}}